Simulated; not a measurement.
{"what": "the O 1s and In 3d XPS lines at a defect", "defect": "interstitial H", "place": "6.3 Å into the amorphous In₃GaZn₂O₈ from interface 1, amorphous In₃GaZn₂O₈ under amorphous HfO₂", "stack": "amorphous HfO₂ on amorphous In₃GaZn₂O₈", "series": ["XPS lines: interstitial H beside site 65 in a stack of amorphous HfO₂ on amorphous InGa₃Zn₂O₈, and in stacks made from the same glass, by the channel's share of In among In and Ga", "XPS lines: interstitial H in a stack of amorphous HfO₂ on amorphous In₃GaZn₂O₈, by its depth at interface 1, amorphous In₃GaZn₂O₈ under amorphous HfO₂"], "model": "The clean cell has 260 atoms and is 11.0 × 11.0 Å in the plane. It repeats 14 Å of amorphous In₃GaZn₂O₈ and 12 Å of amorphous HfO₂, with no vacuum. The periodic stack has 14 Å of amorphous In₃GaZn₂O₈ and 12 Å of amorphous HfO₂, with two abrupt interfaces and no hydrogen. Both glasses were melted and quenched together, with walls to keep their cations from mixing, on the learned potential NEP89, and then annealed on the learned potential PET-MAD, while a restraint kept the layers from polarising along the normal. This one was chosen from 8 that r²SCAN relaxed, by their energies, gaps, built-in fields and odd coordinations. It was quenched as InGaZnO₄, and In then replaced half of the Ga, evenly in depth and on the sites with more neighbours. r²SCAN aged it by keeping whichever of 812 local disturbances lowered it, and relaxed its atoms and its period at a fixed area. The glass rearranged on that replacement, with atoms moving by up to 2.3 Å, so a site may have other neighbours than in the InGaZnO₄ stack. The disorder of so small a cell leaves a built-in field of about 0.4 V/nm in the amorphous In₃GaZn₂O₈, in r²SCAN. It is one model of many possible local structures.", "method": "XPS binding energies by ΔSCF in VASP 6.6.1, with plane waves to 420 eV and PAW potentials, in the screened hybrid HSE06, the meta-GGA r²SCAN and the GGA PBEsol, each self-consistent. A binding energy is the total energy with one core electron taken from one atom, less the ground state's, with the atoms held. The valence electrons relax about the hole. The hole is spherical and has no spin, and the other core electrons are frozen, so there are no multiplets, spin–orbit splittings, satellites or widths. The structures were relaxed beforehand in our DFT code's HSE06. The runs have the one k-point (¼, ¼, ¼). The electron leaves the cell, and the hole's periodic images are removed by this study's own solution of Komsa and Pasquarello's model, with the layers' calculated optical permittivities. That leaves a lone hole at its nearest interface, with the thick layer on each side going on for ever, and with any layer of under 8.5 Å between them as it is. No layer has free carriers. The defect has the lowest form that a search found near its site, from starts that were built by rule or proposed by learned potentials. It's named as it was built, and its bonds show what it became. Only a few of the added and near atoms have a hole. Most near ones were picked for a bond to an added atom or for the largest change of their potential in our DFT code, so they aren't typical. Each charge has the spin that a search for lower electronic states found in our DFT code, and keeps it with the hole. Of the charges that stayed at the defect, those given are up to three that HSE06 has lowest as the Fermi level crosses the upper half of the gap of amorphous In₃GaZn₂O₈, with the one at its top, and the neutral one of a bare O vacancy. None under −4 was tried, and those over +4 only for some impurities and added protons. The defect's own images are removed by that model too, with static permittivities, and its cell is lined up with the clean stack at the far atoms. The PAW files are Ga_d, H, Hf_sv_GW, In_d, O and Zn. VASP's warning from BRMIX comes once, as a charged cell's run starts from neutral atoms' densities, and is harmless there. Where mixing didn't settle, a run went on by direct minimisation, and any error from FEXCP is that first try's.", "known_errors": "Against measurements, this study's HSE06 values (r²SCAN's at metals) were off on average by 0.32 eV (28.4%) in 55 shifts of atoms at interfaces or defects (with the right sign in 50 of the 51 of 0.3 eV or more), 0.33 eV (12.1%) in 16 shifts between layers (with the right sign in 16 of the 16 of 0.3 eV or more) and 0.42 eV (42% of a typical shift of 1 eV) in 38 lines counted from another element's or from a metal's Fermi level. Our marks are 25% with nine right signs in ten for each of the first two groups, and 0.5 eV for the third. By those, the first misses. Without GeO₂'s values, whose miss led us to change Ge's PAW file, the first group was 0.29 eV (26.6%) off, and the first misses. 49 more measured values have no calculated one. A measured peak's assignment to a bonding is itself often inferred, and some were measured on another shell, as Ga's and Ge's 3d. Of the shifts in the first two groups, O's 12 were 0.50 eV (32.1%) off; In's 2 were 0.20 eV (41%) off, too small. As a test of the frozen core, HSE06's shifts between gas molecules were set against all-electron ΔSCF in PySCF: O 1s was, on average over 15 shifts, 0.02 eV (1%) off; In 3d was, in one shift, within 0.01 eV (1%). In r²SCAN, a cell of twice the area moved six shifts in three clean stacks by up to 0.04 eV (4% of a shift of 1 eV), and a 4 × 4 mesh of k-points by up to 0.01. A shift between two layers includes this model's interface dipole. Its error can only be judged from the band offsets, which have the functional's own error too. Over this study's defects the size checks average 0.02, 0.03 and 0.07 eV at charges 0, ±1 and ±2 (about 9, 3 and 6% of the initial-state changes), though far-reaching forms have none. At ±3 and ±4, where few have one, the correction for the defect's images averages 0.4 eV (25%). No higher charge has one, so those are the least sure. ", "conventions": "A shift is positive where the binding energy is higher, and counts from a layer's mean line in the clean stack: O 1s and In 3d from that of the amorphous In₃GaZn₂O₈ and O 1s from that of the amorphous HfO₂. A mean line is that of the layer's regular inner atoms, with their mean initial state and the mean screening of up to three of them. A shift's initial-state part is that of the core's Kohn–Sham level in the ground state, and its final-state part is the rest, which comes from how the hole is screened. Where both layers have an element, each atom's shift counts from the layer in which it lies. No shift between the two layers is given, since this model's interface dipole is probably far from a real stack's. Each binding energy is calculated as a difference from the same line in a gas, and put on an absolute scale by the measured O 1s at 539.9 eV in H₂O (as given in Huang, J. Chem. Theory Comput., 20, 7990, 2024). A shift uses no measured value. The valence edge of amorphous In₃GaZn₂O₈ is its bulk's, at the layer's middle in the clean stack, in each functional's own bands, and a crystal's includes spin–orbit coupling. Its distance from this cell's last filled level is our DFT code's, with r²SCAN's for PBEsol. A measurement from the Fermi level is higher by that level's height over the edge. An IAO charge is an atom's charge in our DFT code's intrinsic atomic orbitals, in HSE06, without the hole. Atoms keep their numbers in the clean stack. A depth counts from the plane that divides two layers, which an interface's own atoms can lie on either side of. Interface 1 is amorphous In₃GaZn₂O₈ under amorphous HfO₂. Interface 2 is amorphous In₃GaZn₂O₈ over amorphous HfO₂. Added atoms follow the last. A change is an atom's binding energy with the defect, less its own in the clean stack. Places in Å count from the defect's centre, with z across the layers. A size check is what a cell of twice the area, relaxed again, would add to a line's initial-state part, going by the potential at that atom in our DFT code's HSE06. The values don't include it.", "mean_lines_of_the_clean_stack": [{"line": "In 3d", "layer": "amorphous In₃GaZn₂O₈", "inner_atoms": 18, "of_which_a_hole_counts_in_the_mean": 3, "shift_eV": "the zero", "In 3d binding energy from the valence edge of amorphous In₃GaZn₂O₈, less that of gaseous InCl₃ from the vacuum, eV": {"HSE06": -11.03, "r²SCAN": -10.23, "PBEsol": -9.99}, "standard_deviation_of_their_initial_state_shifts_in_PBEsol_eV": 0.2, "slope_of_the_layer's_initial_state_shifts_along_z_in_PBEsol_eV_per_nm": -0.44, "part of the line that is screening by the other layers, in the continuum model, eV": 0.0}, {"line": "O 1s", "layer": "amorphous In₃GaZn₂O₈", "inner_atoms": 45, "of_which_a_hole_counts_in_the_mean": 3, "shift_eV": "the zero", "O 1s binding energy from the valence edge of amorphous In₃GaZn₂O₈, eV": {"HSE06": 527.84, "r²SCAN": 528.68, "PBEsol": 529.04}, "standard_deviation_of_their_initial_state_shifts_in_PBEsol_eV": 0.3, "slope_of_the_layer's_initial_state_shifts_along_z_in_PBEsol_eV_per_nm": -0.44, "part of the line that is screening by the other layers, in the continuum model, eV": 0.0}, {"line": "O 1s", "layer": "amorphous HfO₂", "inner_atoms": 43, "of_which_a_hole_counts_in_the_mean": 3, "shift_eV": "the zero", "standard_deviation_of_their_initial_state_shifts_in_PBEsol_eV": 0.28, "slope_of_the_layer's_initial_state_shifts_along_z_in_PBEsol_eV_per_nm": 0.06, "part of the line that is screening by the other layers, in the continuum model, eV": 0.0}], "the_same_atoms_in_the_clean_stack": [{"atom": "O123", "place": "5.7 Å into the amorphous In₃GaZn₂O₈ from interface 2", "bonds_angstrom": {"Ga16": 1.838, "In22": 2.124, "In40": 2.211}, "bond_angles_degrees": [113, 121, 124], "iao_charge": -0.81, "O 1s shift, eV": {"HSE06": 0.09, "r²SCAN": 0.08, "PBEsol": 0.05}, "parts_of_PBEsol's_shift_eV": {"initial_state": 0.09, "final_state": -0.04}}, {"atom": "In40", "place": "4.7 Å into the amorphous In₃GaZn₂O₈ from interface 2", "bonds_angstrom": {"O68": 2.073, "O77": 2.15, "O134": 2.206, "O123": 2.211, "O228": 2.279, "O206": 2.378}, "iao_charge": 1.21, "In 3d shift, eV": {"HSE06": 0.1, "r²SCAN": 0.09, "PBEsol": 0.08}, "parts_of_PBEsol's_shift_eV": {"initial_state": 0.1, "final_state": -0.02}}], "with_the_defect": [{"charge": "+1", "net_spin_moment_mu_B": 0, "Fermi levels at which our DFT code's HSE06 has it lowest of the charges that stayed at the defect, in eV over the valence edge of amorphous In₃GaZn₂O₈ where that layer comes nearest, in a gap of 2.26 eV": [0.0, 2.26], "place": "6.2 Å into the amorphous In₃GaZn₂O₈ from interface 2", "new_bonds_angstrom": {"Zn49–O99": 2.13, "O123–H261": 1.05}, "broken_bonds_angstrom": {"Ga18–O68": 2.98, "In40–O123": 2.92}, "atoms_with_a_hole": [{"atom": "O123", "which": "bonded to the added H", "place": "5.9 Å into the amorphous In₃GaZn₂O₈ from interface 2", "bonds_angstrom": {"H261": 1.046, "Ga16": 1.87, "In22": 2.139}, "bond_angles_degrees": [95, 111, 124], "iao_charge": -0.76, "O 1s shift, eV": {"HSE06": 1.37, "r²SCAN": 1.35, "PBEsol": 1.19}, "parts_of_PBEsol's_shift_eV": {"initial_state": 0.69, "final_state": 0.5}, "change_eV": {"HSE06": 1.28, "r²SCAN": 1.27, "PBEsol": 1.14}, "parts_of_PBEsol's_change_eV": {"initial_state": 0.6, "final_state": 0.54}, "size_check_eV": 0.01}, {"atom": "In40", "which": "2.4 Å from the defect's centre", "place": "4.4 Å into the amorphous In₃GaZn₂O₈ from interface 2", "bonds_angstrom": {"O68": 2.053, "O134": 2.132, "O206": 2.136, "O77": 2.154, "O228": 2.248}, "iao_charge": 1.22, "In 3d shift, eV": {"HSE06": 0.49, "r²SCAN": 0.44, "PBEsol": 0.4}, "parts_of_PBEsol's_shift_eV": {"initial_state": 0.46, "final_state": -0.06}, "change_eV": {"HSE06": 0.39, "r²SCAN": 0.35, "PBEsol": 0.32}, "parts_of_PBEsol's_change_eV": {"initial_state": 0.36, "final_state": -0.04}, "size_check_eV": 0.04}], "near_atoms_angstrom": {"H261": [0.0, 0.0, 0.0], "O123": [-0.9, 0.4, -0.35], "O68": [1.29, -0.62, 0.1], "In40": [1.59, 0.04, -1.83], "Ga16": [-1.23, 2.09, 0.38], "In22": [-2.06, -1.35, 0.09], "Zn47": [1.88, -0.34, 1.9], "O101": [-0.72, -2.26, 1.3], "Zn45": [1.01, -2.76, 0.64], "O260": [-1.72, 1.69, 2.1], "O228": [0.24, -1.39, -2.91], "O122": [0.23, 3.23, 0.11], "O77": [2.9, 1.71, -1.48], "O105": [0.77, 0.0, 3.61], "O134": [0.96, 1.22, -3.48], "O203": [-2.32, 0.96, -2.92], "In3": [-0.19, -1.95, 3.33]}, "PBEsol's initial-state changes of the near atoms' lines, with no hole, eV": {"O123 1s": 0.6, "O68 1s": 0.21, "In40 3d": 0.36, "Ga16 2p": 0.3, "In22 3d": 0.18, "Zn47 2p": 0.09, "O101 1s": 0.17, "Zn45 2p": 0.23, "O260 1s": 0.11, "O228 1s": 0.07, "O122 1s": 0.17, "O77 1s": 0.18, "O105 1s": 0.05, "O134 1s": 0.19, "O203 1s": 0.14, "In3 3d": 0.13}}], "agreement_of_the_functionals_on_the_changes": {"margin": 0.1, "all methods": {"on_each_atom's_sign": {"agree": 2, "disagree": 0}, "on_each_pair's_order": {"agree": 1, "disagree": 0}}, "r²SCAN against HSE06": {"on_each_atom's_sign": {"agree": 2, "disagree": 0}, "on_each_pair's_order": {"agree": 1, "disagree": 0}, "mean_difference": -0.025, "mean_absolute_difference_as_percent_of_the_mean_size": 3.0, "mean_absolute_difference_in_changes_between_atoms_as_percent_of_their_mean_size": 3.4}, "PBEsol against HSE06": {"on_each_atom's_sign": {"agree": 2, "disagree": 0}, "on_each_pair's_order": {"agree": 1, "disagree": 0}, "mean_difference": -0.105, "mean_absolute_difference_as_percent_of_the_mean_size": 12.6, "mean_absolute_difference_in_changes_between_atoms_as_percent_of_their_mean_size": 7.9}}, "median minutes for one hole on 32 CPUs, with each functional starting from the last one's orbitals": {"PBEsol": 11.2, "r²SCAN": 8.6, "HSE06": 122.2}, "run_times": ["single points of the ground state in VASP, in PBEsol, then r²SCAN, then HSE06, 2 runs (260 to 261 atoms): 7,518 to 9,295 s each on 32 vCPUs (AMD EPYC).", "single points with a core hole in VASP, in PBEsol, then r²SCAN, then HSE06, 12 runs (260 to 261 atoms): 4,994 to 14,204 s each on 32 vCPUs (AMD EPYC, Intel Xeon)."]}